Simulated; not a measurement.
{"formula": "ZnBe2S3", "space_group": "Fdd2", "property": "electric field gradients and quadrupole couplings", "method": {"name": "r²SCAN", "program": "dft", "known_error": "In our tests on 74 crystals, 83 quadrupole couplings of various elements lay typically 10% from the measured ones, and within 25% four times in five, though small ones can be far off."}, "notes": ["The gradients are for atoms at rest. Vzz is the tensor's principal value of largest size. A coupling is the size of eQVzz/h, for the isotope's tabulated quadrupole moment Q (Stone, IAEA, INDC(NDS)-0833, 2021). A site's number counts its element's sites in the structure's order.", "The remaining notes are on the crystal's structure and ground state.", "The gap in r²SCAN is typically 20 to 30% too narrow, by our tests."], "caution": "Some of these results are doubtful; see the notes after them.", "structure": {"cell": {"a": 7.147, "b": 21.422, "c": 10.031}, "sites": [["Zn", "16b", 0.0016, 0.1696, 0], ["Be", "8a", 0, 0, 0.0005], ["Be", "8a", 0, 0, 0.4999], ["Be", "16b", 0.0009, 0.1655, 0.4991], ["S", "16b", 0.0018, 0.2576, 0.1332], ["S", "16b", 0.0161, 0.4212, 0.6233], ["S", "16b", 0.0162, 0.0825, 0.6174]], "relaxed_in": "r²SCAN", "starting_structure": "a calculated one from the Alexandria database"}, "values": {"sites": {"Zn": {"Vzz_1e21_V_per_m2": 0.73, "asymmetry": 0.28, "Vzz_axis": "at 54° to its shortest bond (to S)", "isotope": "67Zn", "quadrupole_coupling_size_MHz": 2.17, "highest_NQR_line_MHz": 0.64}, "Be1": {"Vzz_1e21_V_per_m2": -0.048, "asymmetry": 0.2, "isotope": "9Be", "quadrupole_coupling_size_MHz": 0.061, "highest_NQR_line_MHz": 0.031}, "Be2": {"Vzz_1e21_V_per_m2": 0.069, "asymmetry": 0.93, "isotope": "9Be", "quadrupole_coupling_size_MHz": 0.088, "highest_NQR_line_MHz": 0.05}, "Be3": {"Vzz_1e21_V_per_m2": -0.068, "asymmetry": 0.33, "isotope": "9Be", "quadrupole_coupling_size_MHz": 0.087, "highest_NQR_line_MHz": 0.044}, "S1": {"Vzz_1e21_V_per_m2": -0.63, "asymmetry": 0.47, "isotope": "33S", "quadrupole_coupling_size_MHz": 1.06, "highest_NQR_line_MHz": 0.549}, "S2": {"Vzz_1e21_V_per_m2": 0.73, "asymmetry": 0.87, "isotope": "33S", "quadrupole_coupling_size_MHz": 1.23, "highest_NQR_line_MHz": 0.69}, "S3": {"Vzz_1e21_V_per_m2": 0.59, "asymmetry": 0.19, "isotope": "33S", "quadrupole_coupling_size_MHz": 0.984, "highest_NQR_line_MHz": 0.495}}}, "ground_state": {"method": "r²SCAN", "program": "dft", "energy_above_hull_meV_per_atom": 19, "magnetic_order": "none"}, "notes_on_the_results": {"notes": ["Where the asymmetry is near 1, Vzz's sign and axis say little."]}, "run_times": {"this_property": ["r²SCAN single point with electric field gradients (24 atoms, 96 k-points): 28 s on 4 vCPUs (AMD EPYC)."]}}